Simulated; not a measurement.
{"formula": "Cs5U2S4ICl8", "space_group": "Immm", "property": "effective masses", "method": {"name": "r²SCAN+rVV10 without spin–orbit coupling or phonons, as the bare bands' conductivity masses, averaged over each edge's carriers at 300 K", "program": "The DFT code and BoltzTraP2 26.3.1"}, "notes": ["A carrier's mass is the harmonic mean over directions.", "The distance to the next band is the least at one k-point, among the states within 0.1 eV of the edge.", "The masses are averaged over magnetic domains.", "The moments are held in their order, which a real crystal may have lost at 300 K. Another order, even of nearly the same energy, can halve or double a heavy mass.", "Values are capped at 50 mₑ. A heavier mass is only rough, and the interpolation's noise can make it far too light.", "The magnetic cell is 4 times as large as the crystal's primitive cell. That folds the bands, so the next band can be the same one, brought from another wavevector.", "In reality an actinide's 5f bands are much changed by spin–orbit coupling and by correlation, which are left out, so the figures for any edge that is made of them are only a rough guide.", "The remaining notes are on the crystal's structure and ground state.", "A partly filled 5f shell has several states in r²SCAN, and a calculation can end in one that is up to 0.1 eV per atom above the lowest, with another gap and another ranking of the magnetic orders.", "The ground state's moments on uranium are the spins alone, without the orbital moments that spin–orbit coupling brings. The real moments on uranium, and their order, may be quite different, or they may vanish.", "r²SCAN puts the filled 5f levels of uranium too high and the empty ones too low, so the real gap may be much wider than r²SCAN's, as it was by 1.5 to 2 eV in our tests of three dioxides.", "The ground state leaves out spin–orbit coupling, which may narrow its gap.", "r²SCAN+rVV10 can choose the wrong magnetic order, or give one to a crystal that really has none."], "caution": "Some of these results are doubtful; see the notes after them.", "values": {"electron_mass_mₑ": "over 50", "electron_masses_by_direction_mₑ": {"along c": "over 50", "along a": "over 50", "along b": "over 50"}, "electron_density_of_states_mass_mₑ": 8.0, "effective_density_of_conduction_states_at_300_K_per_cm3": 5.7e+20, "distance_to_the_next_conduction_band_of_its_spin_eV": 0.05, "hole_mass_mₑ": "over 50", "hole_masses_by_direction_mₑ": {"along a": "over 50", "along c": "over 50", "along b": "over 50"}, "hole_density_of_states_mass_mₑ": 9.7, "effective_density_of_valence_states_at_300_K_per_cm3": 7.5e+20, "distance_to_the_next_valence_band_of_its_spin_eV": 0.1}, "structure": {"cell": {"a": 7.429, "b": 10.465, "c": 17.278}, "sites": [["Cs", "2a", 0, 0, 0], ["Cs", "8l", 0, 0.2624, 0.3366], ["U", "4j", 0.5, 0, 0.3914], ["S", "8n", 0.2445, 0.4014, 0], ["I", "2b", 0, 0.5, 0.5], ["Cl", "8l", 0, 0.241, 0.1384], ["Cl", "8m", 0.2551, 0, 0.2782]], "relaxed_in": "r²SCAN+rVV10", "starting_structure": "a calculated one from the Materials Project"}, "ground_state": {"method": "r²SCAN+rVV10", "program": "dft", "energy_above_hull_meV_per_atom": 0, "magnetic_order": "antiferromagnetic"}, "notes_on_the_results": {"notes": ["Electrons: 67 mₑ along c, 110 along a and 180 along b, with a harmonic mean of 100. Their density-of-states mass, with all bands and valleys, is 8.04 mₑ. At the edge's own wavevector, the next band of its spin lies 0.06 eV higher. Among the states within 0.1 eV of the edge, that vertical distance falls to about 0.05 eV.", "Holes: 23000 mₑ along a, 65000 along c and over 100000 along b, with a harmonic mean of 46000. Their density-of-states mass, with all bands and valleys, is 9.66 mₑ. At the edge's own wavevector, the next band of its spin lies 0.10 eV lower. Among the states within 0.1 eV of the edge, that vertical distance is no smaller.", "The gap of these bands, 0.93 eV, is well under HSE06's, 2.89, so their edges may be other states than the real ones, or have other shapes.", "A check of the slopes at some points suggests that the interpolation makes the electrons about 8% too heavy.", "A check of the slopes at some points suggests that the interpolation makes the holes about 8% too heavy."], "on_the_method": {"known_error": "We have no test on magnets or on bands as narrow as its electrons' and holes', whose masses depend strongly on the functional, and whose real carriers often hop as small polarons."}}, "run_times": {"this_property": ["r²SCAN+rVV10 single point with band energies, 9 runs (80 atoms, 24 k-points, spin-polarised): from 26 min (bands at 1 k-point) to 55 min (bands at 40 k-points) on 32 vCPUs (AMD EPYC), summing to 6.1 h.", "BoltzTraP2, band interpolation and Boltzmann transport (80 atoms, 34 bands, 13 irreducible k-points): 3 s on 4 vCPUs (Intel Xeon).", "Together these used 195 vCPU-hours."]}}